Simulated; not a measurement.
{"material": "amorphous Al₀.₈Ca₀.₂O₁.₀₂N₀.₂₅ on monolayer MoS₂", "family": "amorphous insulators on monolayer channels", "design": {"channel": "MoS2", "host": "Al", "guest": "Ca", "share": 0.2, "nitrogen": 0.2}, "what": "one periodic stack of amorphous Al₀.₈Ca₀.₂O₁.₀₂N₀.₂₅ and monolayer MoS₂, with two interfaces", "formula": "Al48Ca12Mo12H8N16O64S24", "method": "A stack is periodic, with one perfect trigonal prismatic sheet of 12 formula units between the two faces of a film of the insulator. The film was melted and quenched alone by the learned potential PET-MAD, with every mass set to 25 u, and four hydrogens on each face, which extra anions balance (two H₂O in an oxide). Restraints kept it within 21 Å, the anions apart, and each hydrogen on an anion near its face. That potential, with D3's dispersion, laid the sheet on the film and set the stack's height. Then r²SCAN+rVV10 relaxed its atoms for up to about eight steps at Γ, and r²SCAN at one other k-point lined up the sheet and the film's middle by the potentials at their atoms. The insulator's edges are medians over 6 cells of the glass alone, which PET-MAD quenched and r²SCAN relaxed. They are from PBE0 with 1/ε∞ of exact exchange, in one snapshot of PET-MAD's zero-point and 300 K vibrations. The sheet is cut from the 2H crystal, as r²SCAN+rVV10 relaxes that. Its edges are the free sheet's in HSE06, each moved as spin–orbit coupling moves r²SCAN's. The code is our DFT code, but for the crystal, the spin–orbit shifts and the glass's ε∞, which are VASP's.", "check_against_measurements": {"summary": "This method failed its check, against 20 barriers for holes by photoemission on MoS₂ and WS₂ of one or more layers. A change of insulator was 1.31 eV off (root mean square), where 0.5 was allowed and predicting no change gives 1.28. The values were 1.0 eV off, and the worst, one each of TiO₂ and ZnO, 2.5 eV. Three changes of channel on silica were 0.95 eV off, against 0.57. Six conduction edges by internal photoemission were from 0.4 eV too low to 1.4 eV too high. These figures are from before hydrogen was tethered to the anions in the melt. The channel's gap, which the barrier for electrons subtracts, is unchecked, as are the density, the permittivity and the bonds.", "properties": {}}, "caveats": ["The barriers rest on the dipoles of the film's faces, which the potential and the assumed amount of hydrogen set, and the standard errors leave that out. The potential feels no long-range field, and nothing keeps a film unpolarised. So a stack's barriers are for the film's middle, between faces whose own can differ by 2 eV. An insulator that is grown on a sheet may meet it quite differently, and its screening of the sheet's gap isn't included.", "A stack has a gap if r²SCAN gives it over 0.3 eV at its one k-point. The others are averaged in, and the mean is unsound if they are the majority.", "By our own rule, a cell is partly crystallised if its cations' strongest Bragg peak is over half a perfect crystal's. Glassy ones have 0.15 to 0.4 of it, and some lie between.", "The hybrid's gaps of these glasses can miss those of real films by about 2 eV either way. Silica's is 9.9 eV against a measured 8.9 (Afanas'ev and Stesmans, 2000).", "The quick quench leaves defects in some films, such as molecules of water, or silicon with under four anions."], "against_photoemission": "This very pair wasn't compared. In the check's Al₂O₃ on monolayer MoS₂, the insulator's conduction edge over the channel's valence edge is 0.31 eV above one group's measured value, and the barrier for holes is 0.61 eV below one group's measured value. In the check's Al₂O₃ on multilayer MoS₂, the barrier for holes is within 0.1 eV of the median of 2 series of measurements (whose values span 0.0 eV). Nitrogen moves the valence edge, and this design may miss by another amount.", "this_stack": {"electron_barrier_ev": 2.319, "hole_barrier_ev": 1.237, "r2scan_gap_at_one_k_point_ev": 0.1}, "mean_of_all_stacks": {"electron_barrier_ev": 2.554, "hole_barrier_ev": 1.006, "percent_with_a_gap": 87.5}, "partly_crystallised": false, "strongest_bragg_peak_of_the_cations": 0.16, "closest_pair_across_without_hydrogen": {"atoms": "S–O", "angstrom": 2.98}, "hydrogens_on_no_anion": 0, "oxygens_with_two_or_more_hydrogens": 0, "quench_ps": 13.8, "structure_from_learned_potential": {"lattice_angstrom": [[11.0, 0.0, 0.0], [-5.5, 9.526, 0.0], [0.0, 0.0, 27.987]], "sites_fractional": [["Mo", 0.1689, 0.672, 0.0532], ["S", 0.8367, 0.3406, 0.9973], ["S", 0.8359, 0.3384, 0.1083], ["Mo", 0.3366, 0.0072, 0.0521], ["S", 0.0022, 0.6744, 0.9988], ["S", 0.0032, 0.6718, 0.1096], ["Mo", 0.1697, 0.1719, 0.0528], ["S", 0.8393, 0.8379, 0.999], ["S", 0.836, 0.8399, 0.1094], ["Mo", 0.334, 0.5042, 0.0539], ["S", 0.0029, 0.1724, 0.9971], ["S", 0.003, 0.1729, 0.1078], ["Mo", 0.5025, 0.839, 0.0529], ["S", 0.1697, 0.5057, 0.9977], ["S", 0.1674, 0.5049, 0.1089], ["Mo", 0.5028, 0.339, 0.0529], ["S", 0.1675, 0.0042, 0.9975], ["S", 0.172, 0.0077, 0.1088], ["Mo", 0.669, 0.6719, 0.0538], ["S", 0.3361, 0.3394, 0.9977], ["S", 0.3359, 0.3377, 0.1087], ["Mo", 0.8367, 0.0055, 0.053], ["S", 0.5003, 0.6697, 0.9987], ["S", 0.5015, 0.673, 0.1092], ["Mo", 0.6702, 0.1732, 0.0525], ["S", 0.3356, 0.8382, 0.997], ["S", 0.3371, 0.8425, 0.1072], ["Mo", 0.836, 0.5059, 0.0535], ["S", 0.5042, 0.1742, 0.9969], ["S", 0.5037, 0.1728, 0.1078], ["Mo", 0.0042, 0.8395, 0.0546], ["S", 0.6696, 0.5069, 0.9978], ["S", 0.6684, 0.5047, 0.109], ["Mo", 0.0027, 0.3394, 0.0527], ["S", 0.6696, 0.005, 0.9972], ["S", 0.6702, 0.0071, 0.1084], ["O", 0.0221, 0.9567, 0.5506], ["O", 0.8786, 0.357, 0.6298], ["Al", 0.5958, 0.6703, 0.4568], ["Al", 0.9938, 0.5726, 0.3762], ["O", 0.677, 0.1076, 0.4883], ["Al", 0.8647, 0.4396, 0.4508], ["O", 0.6575, 0.0918, 0.5914], ["Ca", 0.8551, 0.7708, 0.3663], ["Al", 0.6962, 0.0548, 0.3632], ["Al", 0.8673, 0.9804, 0.7855], ["O", 0.8774, 0.424, 0.7343], ["O", 0.3452, 0.4858, 0.7357], ["Al", 0.3164, 0.5423, 0.7946], ["Al", 0.1614, 0.7538, 0.7704], ["O", 0.8663, 0.1457, 0.7877], ["Ca", 0.9891, 0.7987, 0.479], ["O", 0.0002, 0.6137, 0.446], ["Ca", 0.1362, 0.0741, 0.3472], ["Ca", 0.3363, 0.8652, 0.6789], ["O", 0.5517, 0.8505, 0.6653], ["Al", 0.2246, 0.7962, 0.5568], ["N", 0.8106, 0.1305, 0.6866], ["Al", 0.4605, 0.8946, 0.8013], ["N", 0.6372, 0.5931, 0.4066], ["N", 0.3283, 0.7614, 0.3103], ["O", 0.4741, 0.4009, 0.5225], ["O", 0.2901, 0.2427, 0.2933], ["Al", 0.3107, 0.5722, 0.5715], ["O", 0.5211, 0.7295, 0.2656], ["Ca", 0.1873, 0.2893, 0.6181], ["Al", 0.1065, 0.9879, 0.7077], ["O", 0.7189, 0.8867, 0.7425], ["O", 0.1355, 0.4526, 0.7971], ["Al", 0.4238, 0.2307, 0.6752], ["O", 0.9608, 0.1654, 0.5928], ["N", 0.2693, 0.4975, 0.2715], ["O", 0.2904, 0.0024, 0.3613], ["O", 0.0718, 0.2095, 0.2226], ["O", 0.3719, 0.8889, 0.594], ["Ca", 0.2684, 0.2425, 0.7703], ["O", 0.4123, 0.3177, 0.6244], ["Al", 0.9612, 0.1742, 0.7292], ["Al", 0.3154, 0.3631, 0.4975], ["Al", 0.4802, 0.6789, 0.642], ["Ca", 0.5635, 0.907, 0.5349], ["N", 0.8353, 0.3676, 0.8332], ["O", 0.2907, 0.8509, 0.812], ["Al", 0.5264, 0.8481, 0.31], ["Al", 0.3109, 0.0751, 0.5011], ["O", 0.5372, 0.1968, 0.3176], ["O", 0.629, 0.5982, 0.7683], ["O", 0.5097, 0.6757, 0.5784], ["N", 0.095, 0.4795, 0.372], ["O", 0.2548, 0.6634, 0.5356], ["O", 0.3054, 0.7697, 0.4065], ["Al", 0.1795, 0.3058, 0.2724], ["O", 0.5405, 0.7957, 0.4624], ["Al", 0.9976, 0.8514, 0.5993], ["O", 0.2231, 0.1749, 0.4886], ["Al", 0.2339, 0.8232, 0.3547], ["O", 0.5564, 0.4769, 0.288], ["N", 0.2897, 0.5559, 0.6387], ["O", 0.753, 0.9097, 0.5671], ["Al", 0.0246, 0.286, 0.3722], ["O", 0.5128, 0.3511, 0.7235], ["O", 0.8133, 0.7234, 0.6052], ["Al", 0.4577, 0.5559, 0.2901], ["N", 0.0426, 0.7354, 0.3483], ["O", 0.8131, 0.4444, 0.3871], ["O", 0.2426, 0.4056, 0.5461], ["N", 0.8518, 0.1569, 0.3955], ["O", 0.0152, 0.9349, 0.6542], ["Al", 0.4464, 0.128, 0.3868], ["N", 0.7711, 0.8524, 0.831], ["Al", 0.9176, 0.5483, 0.8611], ["O", 0.4614, 0.7221, 0.8001], ["O", 0.2841, 0.7201, 0.1982], ["Al", 0.4657, 0.3093, 0.3122], ["Al", 0.8193, 0.175, 0.6166], ["Al", 0.4862, 0.8593, 0.4134], ["N", 0.7154, 0.6753, 0.5043], ["Ca", 0.7105, 0.4452, 0.7795], ["O", 0.5853, 0.6254, 0.6716], ["Al", 0.7559, 0.728, 0.878], ["Al", 0.6538, 0.4342, 0.4059], ["Al", 0.5185, 0.5143, 0.7193], ["O", 0.9356, 0.0978, 0.489], ["O", 0.0066, 0.6261, 0.8019], ["O", 0.7891, 0.5974, 0.8664], ["N", 0.462, 0.1534, 0.5459], ["Al", 0.222, 0.52, 0.6993], ["O", 0.0377, 0.2274, 0.3136], ["Al", 0.0691, 0.1108, 0.4485], ["O", 0.8419, 0.1117, 0.8878], ["O", 0.9473, 0.354, 0.4725], ["Al", 0.9806, 0.4537, 0.788], ["O", 0.1508, 0.8659, 0.7279], ["O", 0.2158, 0.658, 0.7293], ["Al", 0.4435, 0.4654, 0.3956], ["O", 0.2132, 0.8944, 0.5096], ["O", 0.0102, 0.9481, 0.4219], ["Al", 0.6589, 0.4913, 0.5108], ["O", 0.6639, 0.0261, 0.2996], ["Ca", 0.1875, 0.57, 0.4553], ["Al", 0.6957, 0.7303, 0.5623], ["O", 0.4282, 0.1172, 0.4528], ["Ca", 0.8708, 0.0667, 0.2656], ["O", 0.3603, 0.4274, 0.8273], ["N", 0.4736, 0.3155, 0.3807], ["N", 0.6847, 0.3808, 0.469], ["Al", 0.4919, 0.0696, 0.5984], ["Al", 0.3275, 0.677, 0.2514], ["Al", 0.6315, 0.749, 0.7858], ["N", 0.6053, 0.0077, 0.8469], ["O", 0.0659, 0.3449, 0.7022], ["Al", 0.9216, 0.0387, 0.5482], ["O", 0.2546, 0.1539, 0.6979], ["Al", 0.6429, 0.9798, 0.7094], ["Al", 0.2499, 0.5696, 0.3351], ["O", 0.6001, 0.8557, 0.3675], ["O", 0.5136, 0.9738, 0.7453], ["O", 0.3966, 0.5484, 0.3521], ["O", 0.4692, 0.1086, 0.6574], ["O", 0.1397, 0.2443, 0.4058], ["Al", 0.5004, 0.3211, 0.5727], ["O", 0.3805, 0.4942, 0.4523], ["Ca", 0.8671, 0.5447, 0.611], ["Al", 0.8929, 0.3296, 0.6889], ["Al", 0.5819, 0.1955, 0.4894], ["O", 0.5477, 0.04, 0.3934], ["O", 0.0716, 0.7433, 0.5922], ["O", 0.9296, 0.9217, 0.3013], ["N", 0.0267, 0.0592, 0.7504], ["Ca", 0.7827, 0.8546, 0.6621], ["Al", 0.7033, 0.9296, 0.8793], ["O", 0.682, 0.4397, 0.5694], ["Al", 0.7879, 0.1861, 0.8376], ["Al", 0.8425, 0.1735, 0.46], ["O", 0.6704, 0.7867, 0.9148], ["O", 0.0423, 0.5901, 0.904], ["H", 0.9583, 0.8637, 0.2844], ["H", 0.2564, 0.7898, 0.1979], ["H", 0.103, 0.2242, 0.1901], ["H", 0.5573, 0.1411, 0.296], ["H", 0.347, 0.4221, 0.8613], ["H", 0.5523, 0.0311, 0.8722], ["H", 0.1285, 0.6781, 0.9024], ["H", 0.9106, 0.1544, 0.9131]]}, "structure_after_r2scan": {"lattice_angstrom": [[11.0, 0.0, 0.0], [-5.5, 9.526, 0.0], [0.0, 0.0, 27.987]], "sites_fractional": [["Mo", 0.1595, 0.746, 0.0547], ["S", 0.8258, 0.4136, 0.9985], ["S", 0.8271, 0.4132, 0.1101], ["Mo", 0.3269, 0.0802, 0.0545], ["S", 0.9929, 0.7478, 0.9993], ["S", 0.9934, 0.7461, 0.1108], ["Mo", 0.1603, 0.2465, 0.0545], ["S", 0.8278, 0.9137, 0.9998], ["S", 0.8265, 0.9138, 0.111], ["Mo", 0.3264, 0.58, 0.0554], ["S", 0.9932, 0.2456, 0.9985], ["S", 0.9932, 0.2478, 0.1097], ["Mo", 0.4926, 0.9124, 0.0552], ["S", 0.162, 0.5808, 0.999], ["S", 0.1578, 0.5783, 0.1102], ["Mo", 0.4936, 0.4131, 0.0549], ["S", 0.1596, 0.0794, 0.999], ["S", 0.1612, 0.0808, 0.1106], ["Mo", 0.6598, 0.7467, 0.0549], ["S", 0.3273, 0.4139, 0.9992], ["S", 0.3265, 0.4127, 0.1108], ["Mo", 0.8264, 0.0797, 0.0548], ["S", 0.4924, 0.7462, 0.9996], ["S", 0.4937, 0.7464, 0.1109], ["Mo", 0.66, 0.2467, 0.0545], ["S", 0.3266, 0.9127, 0.999], ["S", 0.3259, 0.9135, 0.1102], ["Mo", 0.8267, 0.58, 0.0548], ["S", 0.4935, 0.247, 0.9988], ["S", 0.4937, 0.2464, 0.1104], ["Mo", 0.9939, 0.9138, 0.0554], ["S", 0.6601, 0.58, 0.9994], ["S", 0.6601, 0.5798, 0.1106], ["Mo", 0.9932, 0.4138, 0.0537], ["S", 0.659, 0.0785, 0.9989], ["S", 0.6599, 0.0801, 0.1105], ["O", 0.0268, 0.9417, 0.5522], ["O", 0.8792, 0.3387, 0.6314], ["Al", 0.5983, 0.6538, 0.4559], ["Al", 0.9969, 0.5559, 0.3745], ["O", 0.68, 0.0902, 0.4883], ["Al", 0.8677, 0.4212, 0.4491], ["O", 0.6602, 0.0732, 0.5918], ["Ca", 0.8565, 0.7552, 0.366], ["Al", 0.7004, 0.0386, 0.363], ["Al", 0.8709, 0.9607, 0.7859], ["O", 0.8725, 0.3954, 0.7383], ["O", 0.3471, 0.47, 0.7347], ["Al", 0.32, 0.5258, 0.7942], ["Al", 0.1606, 0.7288, 0.7714], ["O", 0.8669, 0.1241, 0.7889], ["Ca", 0.9925, 0.7803, 0.4781], ["O", 0.0029, 0.5964, 0.4448], ["Ca", 0.1411, 0.0589, 0.3467], ["Ca", 0.337, 0.8475, 0.6794], ["O", 0.55, 0.8318, 0.6657], ["Al", 0.23, 0.7801, 0.5559], ["N", 0.8098, 0.1119, 0.6871], ["Al", 0.4619, 0.8705, 0.8019], ["N", 0.6409, 0.5772, 0.4058], ["N", 0.3329, 0.7451, 0.3093], ["O", 0.4741, 0.3809, 0.5209], ["O", 0.2943, 0.2265, 0.292], ["Al", 0.3127, 0.5536, 0.5699], ["O", 0.528, 0.7133, 0.2654], ["Ca", 0.1889, 0.2711, 0.6162], ["Al", 0.1087, 0.9678, 0.709], ["O", 0.7227, 0.8694, 0.7423], ["O", 0.1396, 0.4343, 0.799], ["Al", 0.4236, 0.2109, 0.6743], ["O", 0.9617, 0.1467, 0.5937], ["N", 0.2741, 0.483, 0.2684], ["O", 0.2936, 0.9859, 0.3609], ["O", 0.0752, 0.1915, 0.222], ["O", 0.3753, 0.8699, 0.5941], ["Ca", 0.2656, 0.2347, 0.7671], ["O", 0.411, 0.2964, 0.6232], ["Al", 0.9591, 0.1525, 0.729], ["Al", 0.3164, 0.345, 0.4955], ["Al", 0.4795, 0.6616, 0.6413], ["Ca", 0.569, 0.8902, 0.5344], ["N", 0.8402, 0.3454, 0.8374], ["O", 0.2901, 0.8123, 0.8141], ["Al", 0.5315, 0.831, 0.3097], ["Al", 0.3133, 0.0577, 0.5002], ["O", 0.5397, 0.1784, 0.3165], ["O", 0.6325, 0.5795, 0.7663], ["O", 0.511, 0.6575, 0.5778], ["N", 0.0988, 0.4639, 0.3703], ["O", 0.258, 0.6465, 0.5343], ["O", 0.3094, 0.7556, 0.4063], ["Al", 0.1844, 0.2902, 0.2713], ["O", 0.5436, 0.7793, 0.4622], ["Al", 0.0009, 0.8322, 0.5998], ["O", 0.2242, 0.1562, 0.4882], ["Al", 0.2393, 0.8075, 0.3538], ["O", 0.5598, 0.4581, 0.2856], ["N", 0.2889, 0.5367, 0.6374], ["O", 0.756, 0.8895, 0.5681], ["Al", 0.029, 0.2704, 0.3719], ["O", 0.5118, 0.3326, 0.7223], ["O", 0.8173, 0.7024, 0.6045], ["Al", 0.4618, 0.5377, 0.2881], ["N", 0.047, 0.7208, 0.3477], ["O", 0.8165, 0.4286, 0.3857], ["O", 0.2441, 0.3869, 0.5448], ["N", 0.856, 0.1419, 0.3954], ["O", 0.0161, 0.9102, 0.6557], ["Al", 0.4504, 0.1121, 0.3859], ["N", 0.7737, 0.8293, 0.8306], ["Al", 0.9104, 0.527, 0.8617], ["O", 0.4673, 0.7024, 0.7994], ["O", 0.3176, 0.7335, 0.197], ["Al", 0.4697, 0.2921, 0.3111], ["Al", 0.8207, 0.157, 0.6177], ["Al", 0.4899, 0.8436, 0.413], ["N", 0.7177, 0.6575, 0.5035], ["Ca", 0.7068, 0.4243, 0.7814], ["O", 0.5863, 0.6096, 0.6705], ["Al", 0.7455, 0.6952, 0.8755], ["Al", 0.6569, 0.4179, 0.4044], ["Al", 0.5208, 0.4965, 0.7176], ["O", 0.9372, 0.0798, 0.4894], ["O", 0.0052, 0.6018, 0.8034], ["O", 0.7687, 0.5594, 0.8611], ["N", 0.4639, 0.1339, 0.5455], ["Al", 0.2215, 0.5004, 0.6981], ["O", 0.0449, 0.2119, 0.3134], ["Al", 0.07, 0.093, 0.4483], ["O", 0.8433, 0.0854, 0.889], ["O", 0.9504, 0.3377, 0.4728], ["Al", 0.9806, 0.4292, 0.7906], ["O", 0.1547, 0.8479, 0.7307], ["O", 0.2133, 0.6359, 0.7287], ["Al", 0.4477, 0.45, 0.3941], ["O", 0.2162, 0.8772, 0.5091], ["O", 0.0119, 0.9304, 0.4217], ["Al", 0.6589, 0.4726, 0.509], ["O", 0.6692, 0.0093, 0.2995], ["Ca", 0.193, 0.5556, 0.4532], ["Al", 0.6979, 0.7095, 0.5621], ["O", 0.4309, 0.1012, 0.4522], ["Ca", 0.8765, 0.0522, 0.266], ["O", 0.3692, 0.4131, 0.8256], ["N", 0.4769, 0.2992, 0.3796], ["N", 0.6876, 0.3633, 0.4676], ["Al", 0.4945, 0.0509, 0.5981], ["Al", 0.3387, 0.6659, 0.2496], ["Al", 0.6359, 0.7298, 0.784], ["N", 0.6062, 0.9835, 0.8479], ["O", 0.0655, 0.3254, 0.7034], ["Al", 0.9237, 0.0204, 0.5486], ["O", 0.255, 0.1337, 0.6974], ["Al", 0.643, 0.9604, 0.7098], ["Al", 0.2527, 0.552, 0.3324], ["O", 0.6038, 0.839, 0.3675], ["O", 0.5137, 0.9526, 0.7465], ["O", 0.398, 0.5282, 0.3498], ["O", 0.4702, 0.0892, 0.6573], ["O", 0.1424, 0.2283, 0.4064], ["Al", 0.5003, 0.3023, 0.5714], ["O", 0.3843, 0.4789, 0.4511], ["Ca", 0.8766, 0.523, 0.6035], ["Al", 0.8909, 0.3107, 0.6905], ["Al", 0.5848, 0.178, 0.4887], ["O", 0.552, 0.0243, 0.3931], ["O", 0.0782, 0.7275, 0.5916], ["O", 0.9332, 0.905, 0.3012], ["N", 0.0281, 0.0408, 0.7502], ["Ca", 0.7838, 0.8352, 0.6606], ["Al", 0.7048, 0.9038, 0.8791], ["O", 0.6812, 0.4214, 0.568], ["Al", 0.7896, 0.1631, 0.8393], ["Al", 0.8457, 0.1572, 0.46], ["O", 0.6649, 0.756, 0.9134], ["O", 0.0227, 0.6077, 0.9083], ["H", 0.9626, 0.8475, 0.2842], ["H", 0.2905, 0.8036, 0.1997], ["H", 0.1068, 0.2119, 0.1895], ["H", 0.5601, 0.1224, 0.2951], ["H", 0.3546, 0.4031, 0.8595], ["H", 0.5539, 0.0043, 0.8741], ["H", 0.1214, 0.6629, 0.9017], ["H", 0.9069, 0.1327, 0.9153]]}, "definitions": "The barrier for holes is the channel's valence edge less the insulator's, and that for electrons is the insulator's conduction edge less the channel's. By our own rule, the glass's valence edge passes over one filled level for every 20 anions, which in oxides usually puts it 0.2 to 0.7 eV under the highest, and with nitrogen can put it further. Its conduction edge passes over up to as many empty levels that are spread over fewer than ten atoms.", "run_times": ["r²SCAN and HSE06 on the channel in our DFT code, 2 runs (3 to 12 atoms): 8 to 30 s each on 16 vCPUs (AMD EPYC, Intel Xeon).", "melt, quench and vibrations of the glass with PET-MAD, 6 runs (125 atoms): 1,982 to 4,266 s each on 4 vCPUs (AMD EPYC).", "r²SCAN relaxation of the glass in our DFT code, 6 runs (125 atoms): 83 to 219 s each on 16 vCPUs (AMD EPYC, Intel Xeon).", "levels of the glass in our DFT code, once with HSE06 and twice with dielectric-dependent PBE0, 6 runs (125 atoms): 193 to 330 s each on 16 vCPUs (AMD EPYC, Intel Xeon).", "melt and quench of the film with PET-MAD, 16 runs (148 atoms): 2,238 to 3,817 s each on 4 vCPUs (AMD EPYC).", "relaxation of the sheet on the film with PET-MAD and D3, 16 runs (184 atoms): 375 to 925 s each on 4 vCPUs (AMD EPYC).", "r²SCAN+rVV10 relaxation of the stack in our DFT code, 16 runs (184 atoms): 57 to 142 s each on 16 vCPUs (AMD EPYC, Intel Xeon)."]}